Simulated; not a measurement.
{"formula": "RbAgMoO4", "space_group": "P2_1/m", "property": "relaxed structure and formation energy", "method": {"name": "r²SCAN", "program": "dft", "known_error": "On oxides and halides in our tests, it missed measured formation enthalpies by 0.07 eV per atom and volumes by 1% on average. Its competing phases and elements may have used any of our builds. Put on one zero, their energies agreed within 0.13 meV per atom in nine of ten, but about one magnetic run in fifty ended in another state."}, "notes": ["A learned potential took the relaxation's first steps, and DFT finished it. No distortion of lower symmetry was looked for, except any that an order of spins or orbitals brings, so the crystal may be unstable against one.", "The hull is built from a list of measured and predicted phases of these elements, in the same method. Most of those were relaxed by a learned potential and then loosely by DFT, which in a few left the potential's cell as it was.", "In our tests the cohesive energies of 22 transition metals missed by 0.4 eV per atom on average, and a compound carries its elements' errors in proportion.", "A label such as O1 counts that element's sites, in the structure's order.", "The formation energy is relative to bcc Rb, fcc Ag, bcc Mo and O₂ molecules.", "Our list of phases has no other structure of this formula, so none was compared.", "r²SCAN puts Cu's and Ag's filled d levels too high, so such a compound's gap is typically 0.8 to 1.5 eV too narrow, and can close."], "structure": {"cell": {"a": 6.227, "b": 6.648, "c": 6.965, "beta": 110.16}, "sites": [["Rb", "2e", 0.2219, 0.25, 0.4994], ["Ag", "2e", 0.4402, 0.25, 0.0839], ["Mo", "2e", 0.8031, 0.25, 0.877], ["O", "2e", 0.0796, 0.25, 0.8572], ["O", "2e", 0.817, 0.25, 0.1371], ["O", "4f", 0.3511, 0.5369, 0.2514]], "relaxed_in": "r²SCAN", "before_relaxation": {"source": "a calculated one from the Alexandria database", "space_group": "P2_1/m", "cell": {"a": 6.254, "b": 6.83, "c": 7.149, "beta": 109.97}, "sites": [["Rb", "2e", 0.219, 0.25, 0.4929], ["Ag", "2e", 0.4358, 0.25, 0.0834], ["Mo", "2e", 0.799, 0.25, 0.8735], ["O", "2e", 0.0782, 0.25, 0.8517], ["O", "2e", 0.815, 0.25, 0.1319], ["O", "4f", 0.356, 0.5382, 0.2532]]}}, "values": {"formation_energy_eV_per_atom": -1.763, "energy_above_hull_meV_per_atom": 33, "cohesive_energy_eV_per_atom": 4.71, "band_gap_eV": 3.07, "gap_is_direct": false, "least_direct_gap_eV": 3.08, "density_g_per_cm3": 4.33, "volume_Å3_per_atom": 19.33, "magnetic_order": "none", "dimensions_of_bonding": 3, "is_polar": false, "nearest_neighbours_Å": {"Mo–O": 1.77, "Ag–O": 2.25, "Rb–O": 2.87}, "neighbours": {"Rb": "6 O at 2.87 to 2.98 Å", "Ag": "4 O (1 at 2.25, 1 at 2.26 and 2 at 2.40 Å) [AgO₄, with angles of 90, 105, 109 and 148°]", "Mo": "4 O (3 at 1.77 and 1 at 1.78 Å) [MoO₄ tetrahedron]", "O1": "1 Mo at 1.77 Å, 1 Ag at 2.26 Å (Mo–O–Ag 135°) and 1 Rb at 2.92 Å", "O2": "1 Mo at 1.78 Å, 1 Ag at 2.25 Å (Mo–O–Ag 99°) and 1 Rb at 2.89 Å", "O3": "1 Mo at 1.77 Å, 1 Ag at 2.40 Å (Mo–O–Ag 125°) and 2 Rb at 2.87 and 2.98 Å"}, "shortest_distances_of_other_pairs_Å": {"Ag–Mo": 3.07, "Rb–Ag": 3.6, "Rb–Mo": 3.67, "Ag–Ag": 3.68}, "lowest_mixture_of_other_formulas": [{"formula": "Rb2Mo2O7", "space_group": "P-1", "share_of_atoms": 0.786, "formation_energy_eV_per_atom": -2.245, "structure_is_by_analogy": true}, {"formula": "Ag2O", "space_group": "Pn-3m", "share_of_atoms": 0.214, "formation_energy_eV_per_atom": -0.148, "structure_is_from": "the Materials Project"}], "energy_above_that_mixture_meV_per_atom": 33}, "notes_on_the_results": {"notes": ["Through its 4 O, Ag shares corners with 4 Mo. Through its 4 O, Mo shares corners with 4 Ag. That count leaves out Rb.", "The Rb₂Mo₂O₇ in the mixture lies 6 meV per atom below a measured form, which is in space group Ama2 (COD 2015445).", "No moments survive from a start with parallel spins.", "The band gap is indirect, from the zone-boundary point k = (0, 0, 0.5) to a point near k = (0.23, 0, −0.05). The least direct gap lies at Γ. Here k is in the reciprocal axes of the conventional cell."]}, "run_times": {"relaxation_and_ground_state": ["The learned potential PET-MAD, first guess at the structure, which DFT may not use (14 atoms): 22 s on 4 vCPUs (AMD EPYC).", "r²SCAN single point, 2 runs (14 atoms): 20 s (36 k-points, spin-polarised) and 28 s (150 k-points) on 4 vCPUs (Intel Xeon).", "r²SCAN relaxation (14 atoms, 36 k-points, 5 steps): 10 s on 16 vCPUs (Intel Xeon).", "r²SCAN single point with band energies (14 atoms, 36 k-points, bands at 86 k-points): 15 s on 16 vCPUs (Intel Xeon).", "r²SCAN single point with band energies (14 atoms, 36 k-points, bands at 48 k-points): 22 s on 4 vCPUs (Intel Xeon).", "Together these used 13 vCPU-minutes."]}}